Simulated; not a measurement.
{"title": "A matched pair for the selective deposition of HfO₂: Hf(NEtMe)₄, with no inhibitor, on WC(0001) and on SiO₂", "precursor": "Hf(NEtMe)₄ [tetrakis(ethylmethylamido)hafnium]", "series": ["Selective deposition: Hf(NEtMe)₄ [tetrakis(ethylmethylamido)hafnium], with no inhibitor, on two surfaces. The first is each member in turn, and the second is amorphous SiO₂ with 4.1 OH per nm²", "Selective deposition: each precursor, with no inhibitor, on two surfaces. The first is bare WC(0001), ending in W, and the second is amorphous SiO₂ with 4.1 OH per nm²"], "method": "Plane-wave PAW DFT, on periodic slabs. Learned potentials quenched any glass and proposed the poses and paths, and r²SCAN+rVV10 refined the lowest, so it gives the structures, bond lengths and charges. The other functionals' energies are single points on those structures, with hybrids only where the slab has a gap. A lower pose or path may exist, and only a few sorts of first reaction were searched.", "known_errors": "Such calculations failed our test of whether they predict a measured selectivity. A kinetic rule, which we fixed beforehand, turned their energies into a call of growth on one surface, on the other, or with no selectivity. It was right for 22 of 50 published cases (44%), where always saying “no selectivity” is right for 25. Of the 25 selective cases it got 6 and had 3 backwards, and it called 9 of the other 25 selective. Where all the functionals agreed it was right for 19 of 38. On 24 further cases it got 11, as does that same guess. This tests the slabs, the energies and that rule together, and says nothing of any one energy's accuracy. The simpler comparisons of rates that are given here weren't tested themselves, and neither they nor the methods' agreement should be read as a forecast of whether or where a film grows. Each surface is one small, ideal patch, which is taken to stay as it is. A rate is that of the most reactive site that was found, however scarce, so a face with few such sites can seem as reactive as one with many. Steps, grain boundaries, dirt, later reactions, the precursor's decomposition in the gas and the growth of nuclei are left out, so a ratio of first steps' rates isn't a film's selectivity. This method's transition states missed our check against measurements: r²SCAN+rVV10 put 18 of 19, mostly of small molecules on silicon and metals, lower against the gas than experiments do, and was off by 0.38 eV on average (76% of their mean size, or 3.7 decades in a rate at 250 °C), and rev-vdW-DF2 by 0.30 eV (59%). A second check judged r²SCAN+rVV10's mean errors by pass marks that we fixed beforehand. Its measurements are mostly of small molecules, and its desorptions mostly of weakly bound ones, near 200 K. The 55 free-energy barriers to desorption from metals were 22% off, mostly too high, which passes, but is no better than guessing one value for all (rev-vdW-DF2 was 30% off, mostly too low, and misses). Without Au and Ag r²SCAN+rVV10's error is 32%, which would miss. The 31 on bare oxides and graphite were 18% off, which passes (rev-vdW-DF2 was 29% off, and misses). The 20 prefactors of desorption were 1.5 decades off, mostly too high, which only just passes, but is no better than guessing one value for all. The 16 free-energy barriers to a first reaction on metals were 26% off, mostly too low, which misses (rev-vdW-DF2 was 26% off, mostly too low, and misses). The 14 free-energy barriers to a layer's decomposition on metals were 51% off, mostly too high, which misses, and is no better than guessing one value for all (rev-vdW-DF2 was 50% off, and misses). The worst was four times too high, in a perfect layer that left its fragments no free site, and 3 more layers gave no value. The 10 chances that a precursor reacts at a collision were 4.2 decades off, too high in 8, which misses, and is no better than guessing one value for all (rev-vdW-DF2 was 4.0 decades off, too high in 8, and misses). About half of those references are our estimates from the dose that saturates a face, whereas the calculation is for its best site. The 12 chances that H₂ or CH₄ reacts at a collision with a metal were 1.6 decades off, too high in 12, which passes (rev-vdW-DF2 was 1.0 decades off, too high in 10, and passes). The 43 full layers' densities were 27% off, which misses. On metals the outcome was right for 42 of 43 molecules that react on heating, and 18 of 27 that leave whole, which misses. Another 5 of its slowest cases hadn't ended. No rate was checked for a precursor of Mo, Ru or Hf, on a native oxide, or for any precursor on a layer. The SiO₂ slab isn't in its lowest form. The values here count from the slab as it was prepared, unless they say otherwise.", "definitions": "Energies are electronic ones, in eV, with no zero-point term. A binding energy, a top and a reaction energy count from the surface and the molecule apart, and are negative where they lie lower. A reaction's top is its highest saddle, or what stands in for one, and its products may lie higher still. Its barrier is that top above the whole molecule's bound state, as it's given. No barrier was searched between that state and the gas or a path's start, so the desorption barrier is taken as the binding's size. A reaction's values are those of the site where its path was followed, and its product may lie lower at another. A table of the fastest reaction's rates takes each method's own fastest at each temperature. A star marks what is bound to the surface, and ·H a molecule or ligand that has taken up a hydrogen.", "rates": {"about": "Rates are by transition-state theory, from each named method's energies on r²SCAN+rVV10's structures, with a value for each temperature. The spread is the range of the methods' logarithms. rev-vdW-DF2 and optB88-vdW are close kin, so their agreement shows little. Gases are ideal, with their translation, rigid rotation, symmetry number and spin. Calculated vibrations are r²SCAN+rVV10's harmonic ones, of the whole molecule and of the surface's light atoms that it engages. A small imaginary one counts as real, and any under 50 cm⁻¹ is raised to that. Estimated vibrations come from a rule of ours, which turns a gas's rigid motions into soft vibrations and is fitted to calculated ones, so their prefactors are only typical ones. On 919 calculated states, most of them outside that fit, it misses the free energy's thermal part by 12% on average (about 13-fold in a rate at 280 °C), and by far more with bulky ligands, so it's shifted to match a like calculated state where there is one. Every site is taken to cover 0.2 nm², to match the calculated one, to ignore its neighbours and to trap each molecule that strikes it while it's empty. Desorption follows from that by detailed balance. “At once” marks a constant over kT/h, about 10¹³ s⁻¹, where this theory fails and no spread is given. A reaction's rate is how fast an unreacted site is converted for good, if that were its only reaction. A product can fall back until its by-product leaves, or until a further step uses it up, which is assumed to take a second. Only the time that a site spends unreacted is counted, so a rate can exceed that step's. A reaction with no barrier, whose product lies below the bound molecule, is taken straight from the gas, with no wait as that molecule, so its rate is an upper limit. An H atom that splits off an arriving molecule on a metal is assumed not to return. The rate includes the wait for a molecule, so it can't exceed the collisions, and methods that all reach that limit may still differ on the barrier. Tunnelling, other conformers and a weakly bound molecule's free gliding are left out, so the spread isn't the whole error. These are single steps on an ideal face, and not rates of growth.", "celsius": [150, 250, 350], "pressures_Pa": {"precursor": 10}}, "surfaces": {"WC(0001)": {"is": "bare WC(0001), ending in W", "work_function_eV": {"r²SCAN+rVV10": 5.17}}, "SiO₂": {"is": "amorphous SiO₂ with 4.1 OH per nm²", "note": "This is one patch of 1.5 nm² of one glass, whose sites differ from each other and from other patches'. It has strained small rings, and hollows about 5 Å deep.", "slab's_band_edges_from_the_vacuum_eV": {"r²SCAN+rVV10": {"highest_filled": -8.15, "lowest_empty": -1.93}, "HSE06-D3(BJ)": {"highest_filled": -9.09, "lowest_empty": -1.75}}}}, "precursor_on_the_clean_surfaces": {"WC(0001)": {"cell": "0.88 nm², 84 atoms before the gas, 3×3 k-points and 510 eV", "doubts": ["Some of these results are doubtful; see the notes after them."], "whole_molecule": {"held_by": "3 bonds between its N and the face's W", "shortest_distances_Å": {"its N to the face's W": 2.37}, "its_most_stretched_bond": "Hf–N, by 6%", "bader_charge_of_the_bound_molecule_e": -0.44, "binding_energy_eV": {"r²SCAN+rVV10": -3.94, "rev-vdW-DF2": -3.56, "optB88-vdW": -3.62, "spread": "0.38 eV (10%)"}, "vibrations": "calculated", "desorption": {"log10_prefactor_per_second_at_250_C": 24.3, "log10_rate_constant_per_second": {"r²SCAN+rVV10": [-23.0, -13.9, -7.8], "rev-vdW-DF2": [-18.4, -10.2, -4.7], "optB88-vdW": [-19.1, -10.8, -5.2], "spread": [4.6, 3.7, 3.1]}}}, "fastest_reaction_by_r²SCAN+rVV10_at_250_C": {"equation": "Hf(NEtMe)₄ → C₁₂H₃₁HfN₄* + H*, by C–H scission", "doubts": ["Some of these results are doubtful; see the notes after them."], "sort": "scission of one of its C–H bonds", "lengths_at_its_top_Å": {"C–H, parting": 1.45}, "bader_charge_of_the_gas's_atoms_at_its_end_e": -1.4, "barrier_eV": {"r²SCAN+rVV10": 0.41, "rev-vdW-DF2": 0.4, "optB88-vdW": 0.5, "spread": "0.10 eV (24%)"}, "top_eV": {"r²SCAN+rVV10": -3.53, "rev-vdW-DF2": -3.16, "optB88-vdW": -3.12, "spread": "0.41 eV (12%)"}, "reaction_energy_eV": {"r²SCAN+rVV10": -4.57, "rev-vdW-DF2": -4.18, "optB88-vdW": -4.2, "spread": "0.39 eV (9%)"}, "vibrations": "calculated", "log10_prefactor_per_second_at_250_C": 12.4, "notes_on_the_results": {"doubts": ["On its path the molecule comes near its periodic image, so the values include that contact.", "Its reaction energy is that of a lower form of the product, to which no way was calculated."]}}, "log10_rate_of_the_fastest_reaction_per_site_per_second": {"r²SCAN+rVV10": [4.1, 4.1, 4.0], "rev-vdW-DF2": [4.1, 4.1, 4.0], "optB88-vdW": [4.1, 4.1, 4.0], "spread": [0.0, 0.0, 0.0]}, "other_reactions": [{"equation": "Hf(NEtMe)₄ → Hf(NEtMe)₃* + NEtMe*", "doubts": ["Some of these results are doubtful; see the notes after them."], "r²SCAN+rVV10": {"top_eV": -3.05}, "notes_on_the_results": {"doubts": ["At 250 °C its product mostly falls back.", "On its path the molecule comes near its periodic image, so the values include that contact."]}}], "notes_on_the_results": {"doubts": ["The bound molecule comes within 2.4 Å of its periodic image, so its energy includes that contact.", "The search for poses also met a reacted state (Hf(NEtMe)₄ → HfC₁₂H₃₁N₄* + H*) at about -5.3 eV in r²SCAN+rVV10, below the bound molecule and every product on the surface that is given. No path to it is given, so the molecule may be held more firmly than these values and rates suggest."]}}, "SiO₂": {"cell": "1.45 nm², 101 atoms before the gas, 1×1 k-points and 540 eV", "whole_molecule": {"held_by": "1 bond between its N and the face's Si, 1 bond between its Hf and the face's O and 1 hydrogen bond between its N and the face's H", "shortest_distances_Å": {"its N to the face's Si": 1.88, "its Hf to the face's O": 2.26, "its N to the face's H": 1.71}, "its_most_stretched_bond": "Hf–N, by 10%", "bader_charge_of_the_bound_molecule_e": 0.15, "binding_energy_eV": {"r²SCAN+rVV10": -1.71, "rev-vdW-DF2": -1.52, "optB88-vdW": -1.96, "HSE06-D3(BJ)": -1.72, "ωB97M-V": -1.78, "spread": "0.44 eV (26%)"}, "vibrations": "calculated", "desorption": {"log10_prefactor_per_second_at_250_C": 22.7, "log10_rate_constant_per_second": {"r²SCAN+rVV10": [4.2, 7.7, 10.1], "rev-vdW-DF2": [6.4, 9.5, 11.6], "optB88-vdW": [1.2, 5.3, 8.1], "HSE06-D3(BJ)": [4.0, 7.6, 10.0], "ωB97M-V": [3.2, 7.0, 9.5], "spread": [5.2, 4.2, 3.5]}}}, "fastest_reaction_by_r²SCAN+rVV10_at_250_C": {"equation": "O–H* + Hf(NEtMe)₄ → O–Hf(NEtMe)₃* + HNEtMe, with further changes of bonds", "doubts": ["Some of these results are doubtful; see the notes after them."], "sort": "exchange of its NEtMe with the face's O–H", "reaction_energy_with_the_by_product_in_the_gas_eV": {"r²SCAN+rVV10": -2.05, "rev-vdW-DF2": -2.0, "optB88-vdW": -2.23, "HSE06-D3(BJ)": -2.17, "ωB97M-V": -2.01, "spread": "0.23 eV (11%)"}, "desorption_barrier_of_the_by_product_eV": {"r²SCAN+rVV10": 1.4, "rev-vdW-DF2": 1.27, "optB88-vdW": 1.49, "HSE06-D3(BJ)": 1.35, "ωB97M-V": 1.51, "spread": "0.24 eV (17%)"}, "vibrations": "calculated", "notes_on_the_results": {"doubts": ["No barrier was found on the path to its product, so its rate is an upper limit.", "Bonds other than its own changed too, and the energies include that."]}}, "log10_rate_of_the_fastest_reaction_per_site_per_second": {"r²SCAN+rVV10": [4.1, 4.1, 4.0], "rev-vdW-DF2": [4.1, 4.1, 4.0], "optB88-vdW": [4.1, 4.1, 4.0], "HSE06-D3(BJ)": [4.1, 4.1, 4.0], "ωB97M-V": [4.1, 4.1, 4.0], "spread": [0.0, 0.0, 0.0]}}}, "comparison": {"about": "These are calculated steps on ideal slabs, and no forecast of whether or where a film grows, even where the methods agree. A rule that we built on such steps called 22 of 50 published cases of selective deposition rightly (44%), where always saying “no selectivity” gets 25. What follows comes from the same states as the rates above. The precursor's uptake is how often an empty site gains it for at least a second. Where the bound molecule stays that long, every collision is assumed to count, less any that a calculated saddle before that state turns back. Otherwise it's the collisions times the chance of its likeliest reaction that leaves its central atom there. It has a range where a product can fall back or carry that atom off, or where the whole molecule, if it ignored its neighbours, would fill most sites but leaves within a second, as the further step that uses that state up takes a second or no time. Where r²SCAN+rVV10 has a by-product leave within that second, its calculated exit is the further step, and gives no range.", "log10_of_the_precursor's_uptake_on_WC(0001)_over_that_on_SiO₂": {"r²SCAN+rVV10": [0.0, 0.0, 0.0], "rev-vdW-DF2": [0.0, 0.0, 0.0], "optB88-vdW": [0.0, 0.0, 0.0], "spread": [0.0, 0.0, 0.0]}, "at_250_C": "By r²SCAN+rVV10, on WC(0001) the precursor binds by 3.9 eV and stays, and is assumed to be taken up at every collision, which is an upper limit, as any barrier on its way in is left out. On SiO₂ the precursor is taken up by reacting (O–H* + Hf(NEtMe)₄ → O–Hf(NEtMe)₃* + HNEtMe, with further changes of bonds), at about 10^4 s⁻¹. On SiO₂ DFT didn't search for a barrier on the way to that path's start, so the rate may be too high. Its calculated uptake is within tenfold on the two by all 3 methods. It's over 1 s⁻¹ on both by all 3 methods."}, "run_times": {"about": "Measured hours of all the calculations that this pair draws on, most of which other records share. A card is a GPU.", "programs": ["dft", "dft", "PET-MAD-S 1.6.0", "dft-python", "simple-dftd3 1.7"], "r²SCAN+rVV10": {"core_hours": 503.51}, "rev-vdW-DF2": {"core_hours": 18.28}, "optB88-vdW": {"core_hours": 17.61}, "HSE06-D3(BJ)": {"core_hours": 1.03, "card_hours": 0.02}, "ωB97M-V": {"core_hours": 5.09, "card_hours": 0.04}, "searches, and other runs": {"core_hours": 134.78, "card_hours": 0.05}}}